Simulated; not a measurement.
{"subject": "A step of wet etching: the Ge–H bond of GeH(GeH₃)₂–H, attacked in water by two HF, with 3 further water molecules", "context": "The cluster is a free molecule that stands for one site of germanium, with no lattice to hold it. The etchant is met in concentrated HF. Clusters and etchants are crossed systematically, so this needn't be a workable etch, and one step's rate isn't a film's etch rate.", "cluster_smiles": "[GeH3][GeH:1]([GeH3])[H:2]", "etchant_smiles": "[FH:3].F", "numbered_atoms": "1 is the centre, 2 leaves it, and 3 or an atom like it attacks. Protons on N, O, S and halogens are free to move, so the names are of the starting forms.", "total_charge": 0, "method": {"search": "A learned potential (OrbMol-v2), with a correction for the solvent that we fitted to DFT, searched at random for the complexes, intermediates and saddles, with protons passing directly or by way of the other molecules. It kept only paths on which the named etchant breaks the named bond, though a water may bind the centre too, and which leave the cluster's other bonds whole. So an attack by another of the molecules, on another bond or on a capping group may be faster. Most of that search ran on a quicker network that we taught to copy the potential, which then refined the lowest. All structures are closed shells, so no path by way of radicals, or of the solid's own electrons and holes, was searched.", "structures_and_vibrations": "B3LYP-D4 in PySCF, in a C-PCM continuum of water with SMD's radii (but at least 2 Å for metals), then converged the lowest candidates, followed each saddle downhill to both its ends by relaxations in short steps, and gave the vibrations, by differences of its forces. Its basis is def2-SVP on H to F, and def2-TZVP on heavier atoms without the main groups' f functions, with diffuse functions on N, chalcogens and halogens. Every structure, vibration and energy here is from DFT or beyond. ", "energies": "Final energies are single points by PySCF, in the def2-TZVPD basis with density fitting, in SMD's continuum of water at 25 °C, with SMD18's radii for Br and I and at least 2 Å for each metal. Elements past Kr have def2's scalar-relativistic core potentials, and there is no other relativity, no spin–orbit coupling and no counterpoise correction. The second continuum is C-PCM, with 1.2 times the van der Waals radii (1.32 Å for H, and at least 2.4 Å for metals) and no surface tensions. The values in a vacuum are on the same structures. There most ions with two or more negative charges don't bind their last electrons, which only the basis holds in. CCSD(T) is a composite estimate of its basis limit in a vacuum, with ωB97M-V's solvation energy added: Hartree–Fock in quadruple zeta, MP2's correlation extrapolated from triple and quadruple zeta (both by PySCF), and Psi4's DLPNO-CCSD(T) less its local MP2 in triple zeta, with its normal cut-offs, but for a tight one on pairs and looser ones on triples. The bases are jun-cc-pV(n+d)Z for H, B to F and Al to Cl, cc-pwCVnZ for the d block, and aug-cc-pwCVnZ less its highest diffuse shell for the heavier p block, with core potentials from Cu on. The d block's outer cores and the heavier p block's d shells are correlated, and other cores are frozen. On 14 small reactions of ours, the local approximation was 0.014 eV (0.6% of their mean size) from canonical CCSD(T) on average, and at most 0.04 eV (3%), and bound every complex a little too weakly.", "charges_and_bond_orders": "Charges, Wiberg's bond orders (both in intrinsic atomic orbitals) and frontier levels are ωB97M-V's in SMD. Atoms are numbered by their lines in that point's own structure, and angles are in degrees.", "free_energies": "A free energy adds to each method's energy the zero-point and thermal terms of a rigid rotor and harmonic oscillator, with Grimme's free-rotor entropy for soft modes, at 1 mol/L. Each state is the lowest arrangement that was found for it, with no symmetry number or entropy of conformers, so values are for one bond. Changes of conformer and of hydrogen bonds, the moves of protons away from an intermediate's centre or within the reactants' and products' complexes, and a metal's uptake of water are all taken to be fast.", "barriers_and_rates": "The barrier is the largest rise in free energy along the path, from the separate reactants, their complex, or any intermediate that is reached before that rise's top. B3LYP-D4, with estimated thermal terms, judges which minima off the path are so reached. But where such a minimum seemed deep enough to raise the barrier, and its way in lay within about 30 kJ/mol of that top, ωB97M-V at 25 °C settles it for all methods. Every method's barrier is along the path that is lowest by ωB97M-V, which needn't be its own lowest. Rates are Eyring's, with no tunnelling or recrossing. The continuum is that of pure water at 25 °C at every temperature, which is a rough stand-in for a hot or concentrated bath, and its own entropy is counted in the energy. Bringing molecules together costs a gas's entropy here, so a barrier from the separate reactants probably grows too fast with temperature, by roughly 15 kJ/mol in 100 K, and these rates give no reliable activation energy."}, "known_errors": "These calculations missed their check against measurements, in every method. On 31 measured rates of molecules in water, ωB97M-V's barriers are 13 kJ/mol (17%) off on average, which is over a hundredfold in rate. It orders 49 of 53 clearly different pairs of molecules' rates rightly, but its differences are about as far off as the measured ones are large. Against 19 etch rates of Si, Ge and their compounds, each taken as one site's barrier, it's 27 kJ/mol (30%) off, and orders only 16 of 21 clear pairs rightly, so it doesn't predict selectivities. Its 22 activation energies are 30 kJ/mol (51%) too low on average. No molecule tested an oxidation, fluoride's attack on Si, or any bond of Si or Ge but Si–O, and nothing tested HfO₂, ZrO₂, a low-k film or any III–V compound but AlN. For bonds of Ge, ωB97M-V rightly makes SiGe slower than Si in TMAH, but with a barrier 40 kJ/mol (46%) too high. That of Ge in H₂O₂ is 57 (83%) too high, which wrongly makes it slower than Si there, though it really etches far faster. In our own tests, three new searches in place of the one, with an earlier and less thorough way of following them up, moved 102 barriers by 4 kJ/mol (6%) on average, 13 of them by over 10, and by at most 26. Converging and vibrating the structures again in a triple-zeta basis on every atom moved 21 smaller cases' barriers by 1.2 kJ/mol (1.4%) on average, and by at most 4. The forces leave out the grid's response. Adding it, on a finer grid, moved 34 structures' free energies by 0.3 kJ/mol on average (0.4% of a typical barrier), and by at most 3.", "separate_reactants": {"about": "The zero of every level is the cluster alone at 1 mol/L, and the etchant together with its waters at 1 mol/L, each in the continuum. That leaves out the coming together of HF and HF from a dilute bath, whose free energy is +4 kJ/mol by ωB97M-V at 1 mol/L, from three waters round each.", "cluster": {"centre": "Ge2", "centre's_charge": 0.15, "centre's_neighbours": [{"atoms": "Ge2–H7", "group": "H, which leaves", "length_ang": 1.546, "bond_order": 0.97, "charge": -0.08}, {"atoms": "Ge2–Ge1", "group": "GeH₃", "length_ang": 2.437, "bond_order": 0.99, "charge": 0.28, "angle_from_the_leaving_atom": 110}, {"atoms": "Ge2–Ge3", "group": "GeH₃", "length_ang": 2.437, "bond_order": 0.99, "charge": 0.28, "angle_from_the_leaving_atom": 110}, {"atoms": "Ge2–H8", "group": "H", "length_ang": 1.546, "bond_order": 0.97, "charge": -0.08, "angle_from_the_leaving_atom": 107}], "highest_filled_eV": -9.348, "lowest_empty_eV": 1.337}, "etchant_with_its_waters": {"molecules": "2 HF + 3 H₂O", "highest_filled_eV": -11.835}}, "mechanism": "direct: no adduct of the new group was found to lie on the path", "lowest_path_found": [{"point": "the reactants' complex", "molecules": "Ge₃H₈ + 2 HF + 3 H₂O", "free_energy_at_25_C_kJ_per_mol": {"ωB97M-V": 30.1, "PBE0-D3(BJ)": 28.7, "r²SCAN-D4": 29.8, "LC-ωPBE-D3(BJ)": 28.6, "ωB97M-V in C-PCM": 53.3}, "energy_without_thermal_terms_by_ωB97M-V_kJ_per_mol": -27.6, "centre": "Ge2", "centre's_charge": 0.14, "centre's_neighbours": [{"atoms": "Ge2–H4", "group": "H, which leaves", "length_ang": 1.542, "bond_order": 0.96, "charge": -0.08}, {"atoms": "Ge2–Ge1", "group": "GeH₃", "length_ang": 2.439, "bond_order": 0.99, "charge": 0.27, "angle_from_the_leaving_atom": 110}, {"atoms": "Ge2–Ge3", "group": "GeH₃", "length_ang": 2.437, "bond_order": 1.0, "charge": 0.27, "angle_from_the_leaving_atom": 110}, {"atoms": "Ge2–H13", "group": "H", "length_ang": 1.546, "bond_order": 0.97, "charge": -0.07, "angle_from_the_leaving_atom": 107}]}, {"point": "saddle 1", "what": "Between the two ends of its descents, Ge2–F5 forms, Ge2–H4 breaks, H17 moves from O7 to H4, H20 moves from O8 to O9, H22 moves from F5 to F6 and H24 moves from O9 to O7.", "unstable_mode_per_cm": "742i", "that_mode_mostly_changes": ["O7–H17", "H4–H17"], "free_energy_at_25_C_kJ_per_mol": {"ωB97M-V": 139.1, "PBE0-D3(BJ)": 137.7, "r²SCAN-D4": 125.3, "LC-ωPBE-D3(BJ)": 143.2, "ωB97M-V in C-PCM": 153.7}, "energy_without_thermal_terms_by_ωB97M-V_kJ_per_mol": 88.2, "centre": "Ge2", "centre's_charge": 0.38, "centre's_neighbours": [{"atoms": "Ge2–H4", "group": "H, which leaves", "length_ang": 1.8, "bond_order": 0.41, "charge": -0.17}, {"atoms": "Ge2–Ge1", "group": "GeH₃", "length_ang": 2.44, "bond_order": 0.97, "charge": 0.3, "angle_from_the_leaving_atom": 93}, {"atoms": "Ge2–Ge3", "group": "GeH₃", "length_ang": 2.438, "bond_order": 0.97, "charge": 0.3, "angle_from_the_leaving_atom": 95}, {"atoms": "Ge2–F5", "group": "F", "length_ang": 2.195, "bond_order": 0.23, "charge": -0.62, "hydrogen_bonds_accepted": 1, "angle_from_the_leaving_atom": 174}, {"atoms": "Ge2–H13", "group": "H", "length_ang": 1.54, "bond_order": 0.95, "charge": -0.06, "angle_from_the_leaving_atom": 88}], "other_changing_bonds": [{"atoms": "H4–H17", "length_ang": 0.968, "bond_order": 0.43}, {"atoms": "F5–H22", "length_ang": 1.283, "bond_order": 0.29}, {"atoms": "F6–H22", "length_ang": 1.039, "bond_order": 0.52}, {"atoms": "O7–H17", "length_ang": 1.296, "bond_order": 0.36}]}, {"point": "the products' complex", "molecules": "Ge₃H₇F + HF + H₂ + 3 H₂O", "free_energy_at_25_C_kJ_per_mol": {"ωB97M-V": 19.6, "PBE0-D3(BJ)": 33.7, "r²SCAN-D4": 25.6, "LC-ωPBE-D3(BJ)": 27.9, "ωB97M-V in C-PCM": 35.1}, "energy_without_thermal_terms_by_ωB97M-V_kJ_per_mol": -16.3, "centre": "Ge2", "centre's_charge": 0.59, "centre's_neighbours": [{"atoms": "Ge2–H4", "group": "H₂, which leaves", "length_ang": 3.109, "bond_order": 0, "charge": 0.01}, {"atoms": "Ge2–Ge1", "group": "GeH₃", "length_ang": 2.445, "bond_order": 0.97, "charge": 0.28}, {"atoms": "Ge2–Ge3", "group": "GeH₃", "length_ang": 2.446, "bond_order": 0.97, "charge": 0.29}, {"atoms": "Ge2–F6", "group": "F", "length_ang": 1.865, "bond_order": 0.53, "charge": -0.57, "hydrogen_bonds_accepted": 2}, {"atoms": "Ge2–H13", "group": "H", "length_ang": 1.542, "bond_order": 0.95, "charge": -0.07}]}], "barrier": {"at_25_C_kJ_per_mol": {"ωB97M-V": 139.1, "PBE0-D3(BJ)": 137.7, "r²SCAN-D4": 125.3, "LC-ωPBE-D3(BJ)": 143.2, "ωB97M-V in C-PCM": 153.7}, "range_over_the_methods_kJ_per_mol": 28.4, "that_range_as_percent_of_ωB97M-V's_barrier": 20, "by_ωB97M-V_it_runs": "from the separate reactants to saddle 1", "its_parts_by_ωB97M-V_kJ_per_mol": {"energy_in_a_vacuum": 119.2, "the_continuum": -31.0, "zero_point_energy": -3.0, "thermal_enthalpy": 1.8, "minus_T_times_entropy": 52.1}, "the_same_rise_by_the_structures'_B3LYP-D4_kJ_per_mol": 137.1}, "rates": [{"celsius": 25, "barrier_by_ωB97M-V_kJ_per_mol": 139.1, "log10_of_the_rate_per_second_with_1_mol_per_L_of_etchant_with_its_parts_together": {"ωB97M-V": -11.6, "PBE0-D3(BJ)": -11.3, "r²SCAN-D4": -9.2, "LC-ωPBE-D3(BJ)": -12.3, "ωB97M-V in C-PCM": -14.1}}, {"celsius": 80, "barrier_by_ωB97M-V_kJ_per_mol": 149.0, "log10_of_the_rate_per_second_with_1_mol_per_L_of_etchant_with_its_parts_together": {"ωB97M-V": -9.2, "PBE0-D3(BJ)": -9.0, "r²SCAN-D4": -7.1, "LC-ωPBE-D3(BJ)": -9.8, "ωB97M-V in C-PCM": -11.3}}], "net_reaction": {"about": "That bond's reaction with the neutral reagent, between separate molecules in the continuum with no explicit water, each at 1 mol/L but for water, which is pure. Against eight measured equilibria, ωB97M-V's net reactions are 28 kJ/mol (109%) too favourable for the four in which HF replaces a borate's OH, and 6 (47%) off on average for the rest. Against the NBS tables (Wagman et al., J. Phys. Chem. Ref. Data 11, Suppl. 2, 1982), ωB97M-V in SMD hydrates a lone HF 14 kJ/mol (43%) too weakly, and a water 4 kJ/mol (16%) too strongly, which by itself makes the side with HF too high.", "smiles": "F + [GeH3][GeH2][GeH3] >> [F][GeH]([GeH3])[GeH3] + [H][H]", "free_energy_at_25_C_kJ_per_mol": {"ωB97M-V": -27.2, "PBE0-D3(BJ)": -18.7, "r²SCAN-D4": -31.8, "LC-ωPBE-D3(BJ)": -21.8, "CCSD(T)": -19.0, "ωB97M-V in C-PCM": -24.4}, "energy_without_thermal_terms_by_ωB97M-V_kJ_per_mol": -21.5}, "starts_in_the_search": 10576, "series": ["Ge–H, with H or GeH₃ on the centre, in which what changes is the number of GeH₃ groups on the centre", "MH–H with two M′H₃ groups, in which what changes is the elements M and M′", "GeH(GeH₃)₂–H with each etchant"], "structures_ang": {"the separate cluster": ["Ge 0.078 -1.775 1.013", "Ge -0.942 0.286 0.205", "Ge 0.616 1.564 -1.163", "H 1.325 -1.458 1.865", "H -0.905 -2.591 1.881", "H 0.518 -2.656 -0.175", "H -2.202 -0.053 -0.624", "H -1.400 1.145 1.406", "H -0.028 2.865 -1.689", "H 1.074 0.728 -2.376", "H 1.867 1.945 -0.344"], "the reactants' complex": ["Ge -0.332 0.675 2.864", "Ge 0.370 -1.195 1.466", "Ge 2.528 -0.763 0.419", "H -0.694 -1.459 0.382", "F -2.598 -0.818 -1.846", "F 0.982 0.683 -2.861", "O -0.080 -1.459 -2.511", "O -2.439 1.065 -0.381", "O -0.006 2.087 -0.710", "H 0.289 1.993 2.356", "H 0.109 0.471 4.329", "H -1.869 0.835 2.838", "H 0.467 -2.476 2.326", "H 2.735 -1.647 -0.829", "H 2.638 0.714 -0.010", "H 3.674 -1.056 1.412", "H -2.534 -0.008 -1.191", "H -1.020 -1.282 -2.264", "H 0.546 -0.230 -2.716", "H 0.315 -1.874 -1.726", "H -2.536 0.794 0.547", "H -1.515 1.449 -0.459", "H 0.400 1.627 -1.475", "H 0.570 1.873 0.041"], "saddle 1": ["Ge 0.388 -1.367 1.836", "Ge -1.346 0.147 1.025", "Ge -1.524 1.214 -1.160", "H -0.601 1.568 1.841", "F -2.447 -1.539 0.152", "F -1.252 -2.651 -1.499", "O 1.446 2.190 1.100", "O 1.318 -1.678 -1.591", "O 2.020 0.913 -1.101", "H 0.264 -1.439 3.373", "H 0.210 -2.778 1.253", "H 1.785 -0.831 1.483", "H -2.556 0.327 1.961", "H -0.912 0.325 -2.255", "H -0.826 2.586 -1.161", "H -3.023 1.412 -1.465", "H 0.270 1.819 1.501", "H 1.679 1.406 -1.863", "H 1.364 3.126 0.849", "H 1.702 -0.017 -1.234", "H 1.807 -2.254 -0.984", "H -1.797 -2.163 -0.761", "H 0.390 -1.995 -1.541", "H 1.641 1.681 0.242"], "the products' complex": ["Ge -0.572 -1.081 -1.556", "Ge 1.486 -0.260 -0.523", "Ge 2.060 2.106 -0.761", "H 2.860 -0.117 -3.308", "F -1.518 2.709 0.039", "F 1.113 -0.409 1.299", "O -0.659 -2.509 1.873", "O -2.781 -0.779 2.141", "O -1.014 1.269 1.941", "H -1.769 -0.351 -0.926", "H -0.523 -0.792 -3.067", "H -0.707 -2.598 -1.322", "H 2.683 -1.227 -0.620", "H 1.218 2.724 -1.889", "H 1.756 2.815 0.570", "H 3.556 2.248 -1.097", "H -1.301 2.103 0.812", "H 0.034 -1.841 1.698", "H -2.095 -1.482 2.019", "H -0.714 -3.020 1.050", "H -0.194 0.760 1.776", "H -3.334 -0.827 1.346", "H -1.719 0.571 2.023", "H 2.135 -0.012 -3.517"]}, "run_times": ["search by a learned potential (OrbMol-v2) plus a model of solvation (24 atoms): 638 s on 32 vCPUs (AMD EPYC).", "convergence of saddles, with the descents to their ends, by B3LYP-D4 in C-PCM water, in PySCF (24 atoms): 809 s on 8 vCPUs (AMD EPYC).", "relaxation of the lowest candidates by B3LYP-D4 in C-PCM water, in PySCF, 2 runs (24 atoms): 418 to 530 s each on 8 vCPUs (AMD EPYC).", "vibrations by B3LYP-D4 in C-PCM water, in PySCF, 3 runs (24 atoms): 688 to 851 s each on 16 vCPUs (AMD EPYC).", "search by a learned potential (OrbMol-v2) plus a model of solvation, 3 runs (11 to 13 atoms): 69 to 159 s each on 16 vCPUs (AMD EPYC).", "relaxation of the lowest candidates by B3LYP-D4 in C-PCM water, in PySCF, 5 runs (2 to 13 atoms): 12 to 132 s each on 4 vCPUs (AMD EPYC).", "vibrations by B3LYP-D4 in C-PCM water, in PySCF, 5 runs (2 to 13 atoms): 4 to 311 s each on 4 vCPUs (AMD EPYC).", "search by a learned potential (OrbMol-v2) plus a model of solvation, 2 runs (2 atoms): 11 to 13 s each on 4 vCPUs (AMD EPYC).", "def2-TZVPD single points in PySCF, in four functionals in SMD water, and in ωB97M-V also in C-PCM and a vacuum, 8 runs (2 to 24 atoms): 5 to 1,051 s each on 4 vCPUs (AMD EPYC, Intel Xeon)."]}